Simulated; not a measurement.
{"series": "Guests in Pd, on the host's site", "what_changes": "the guest", "about": "These values are gathered from the members' own records, and the series may have further members that aren't given here. A pair of members is compared in the methods that have both. The methods disagree on it if two put it in opposite orders, each by more than any stated margin, and it's otherwise too close to tell if one is within that margin. Signs are counted likewise. A percentage is null where the mean size is within the margin. Agreement between methods doesn't show that they're right.", "quantities": [{"quantity": "the solution energy from the guest's element, with the replaced atom going to its own pure element, in eV", "methods_and_checks": ["The other methods are single points. These solution energies haven't been checked against measurements."], "members": [{"member": "Li"}, {"member": "Be"}, {"member": "Na"}, {"member": "Mg"}, {"member": "Al"}, {"member": "Si"}, {"member": "K"}, {"member": "Ca"}, {"member": "Sc"}, {"member": "Ti"}, {"member": "V"}, {"member": "Cr"}, {"member": "Mn"}, {"member": "Fe"}, {"member": "Co"}, {"member": "Ni"}, {"member": "Cu"}, {"member": "Zn"}, {"member": "Ga"}, {"member": "Ge"}, {"member": "Y"}, {"member": "Zr"}, {"member": "Nb"}, {"member": "Mo"}, {"member": "Ru"}, {"member": "Rh"}, {"member": "Ag"}, {"member": "Cd"}, {"member": "In"}, {"member": "Sn"}, {"member": "Sb"}, {"member": "La"}, {"member": "Hf"}, {"member": "Ta"}, {"member": "W"}, {"member": "Re"}, {"member": "Os"}, {"member": "Ir"}, {"member": "Pt"}, {"member": "Au"}, {"member": "Bi"}]}, {"quantity": "the migration barrier of the guest and a vacancy as a pair, along the easiest direction, in eV", "methods_and_checks": ["The other methods are single points. In metals, solutes' activation energies by vacancies were on average 6% off the measured ones, and their differences 74%. That misses our mark for the differences."], "members": [{"member": "Li"}, {"member": "Be"}, {"member": "Na"}, {"member": "Mg"}, {"member": "Al"}, {"member": "Si"}, {"member": "K"}, {"member": "Ca"}, {"member": "Sc"}, {"member": "Ti"}, {"member": "V"}, {"member": "Cr"}, {"member": "Mn"}, {"member": "Fe"}, {"member": "Co"}, {"member": "Ni"}, {"member": "Cu"}, {"member": "Zn"}, {"member": "Ga"}, {"member": "Ge"}, {"member": "Y"}, {"member": "Zr"}, {"member": "Nb"}, {"member": "Mo"}, {"member": "Ru"}, {"member": "Rh"}, {"member": "Pd (the host's own)"}, {"member": "Ag"}, {"member": "Cd"}, {"member": "In"}, {"member": "Sn"}, {"member": "Sb"}, {"member": "La"}, {"member": "Hf"}, {"member": "Ta"}, {"member": "W"}, {"member": "Re"}, {"member": "Os"}, {"member": "Ir"}, {"member": "Pt"}, {"member": "Au"}, {"member": "Bi"}]}, {"quantity": "the activation energy with equilibrium vacancies, in eV", "methods_and_checks": ["The other methods are single points. In metals, solutes' activation energies by vacancies were on average 6% off the measured ones, and their differences 74%. That misses our mark for the differences."], "members": [{"member": "Li"}, {"member": "Be"}, {"member": "Na"}, {"member": "Mg"}, {"member": "Al"}, {"member": "Si"}, {"member": "K"}, {"member": "Ca"}, {"member": "Sc"}, {"member": "Ti"}, {"member": "V"}, {"member": "Cr"}, {"member": "Mn"}, {"member": "Fe"}, {"member": "Co"}, {"member": "Ni"}, {"member": "Cu"}, {"member": "Zn"}, {"member": "Ga"}, {"member": "Ge"}, {"member": "Y"}, {"member": "Zr"}, {"member": "Nb"}, {"member": "Mo"}, {"member": "Ru"}, {"member": "Rh"}, {"member": "Pd (the host's own)"}, {"member": "Ag"}, {"member": "Cd"}, {"member": "In"}, {"member": "Sn"}, {"member": "Sb"}, {"member": "La"}, {"member": "Hf"}, {"member": "Ta"}, {"member": "W"}, {"member": "Re"}, {"member": "Os"}, {"member": "Ir"}, {"member": "Pt"}, {"member": "Au"}, {"member": "Bi"}]}, {"quantity": "the binding energy of the lowest pair of the guest and a vacancy, positive where they attract, in eV", "methods_and_checks": ["The other methods are single points. In metals, solutes' activation energies by vacancies were on average 6% off the measured ones, and their differences 74%. That misses our mark for the differences."], "members": [{"member": "Li"}, {"member": "Be"}, {"member": "Na"}, {"member": "Mg"}, {"member": "Al"}, {"member": "Si"}, {"member": "K"}, {"member": "Ca"}, {"member": "Sc"}, {"member": "Ti"}, {"member": "V"}, {"member": "Cr"}, {"member": "Mn"}, {"member": "Fe"}, {"member": "Co"}, {"member": "Ni"}, {"member": "Cu"}, {"member": "Zn"}, {"member": "Ga"}, {"member": "Ge"}, {"member": "Y"}, {"member": "Zr"}, {"member": "Nb"}, {"member": "Mo"}, {"member": "Ru"}, {"member": "Rh"}, {"member": "Ag"}, {"member": "Cd"}, {"member": "In"}, {"member": "Sn"}, {"member": "Sb"}, {"member": "La"}, {"member": "Hf"}, {"member": "Ta"}, {"member": "W"}, {"member": "Re"}, {"member": "Os"}, {"member": "Ir"}, {"member": "Pt"}, {"member": "Au"}, {"member": "Bi"}]}]}